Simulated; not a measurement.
{"material": "amorphous Lu₀.₉Hf₀.₁O₁.₅₅ on GaN", "family": "amorphous insulators on GaN and silicon carbide", "design": {"channel": "GaN", "host": "Lu", "guest": "Hf", "share": 0.1, "nitrogen": 0}, "what": "one cell of amorphous Lu₀.₉Hf₀.₁O₁.₅₅", "formula": "Hf4Lu36O62", "method": "Quenched from the melt with the learned potential PET-MAD, which also gave the vibrations, and relaxed with its cell in r²SCAN (our DFT code). The gap with vibrations is from one snapshot, so its difference from the gap at rest is noisy. A gap is at Γ. It passes over one filled level for every 20 anions, and up to as many empty ones that are spread over fewer than ten atoms. The optical permittivity is from r²SCAN in VASP.", "check_against_measurements": {"summary": "Barriers for holes were compared with 18 photoemission values from three groups, mostly of simple oxides on GaN. A change of insulator within one group's values was 0.63 eV off, against 1.03 eV for predicting no change, but among the metal oxides alone it was hardly better than predicting no change. Barriers for electrons failed the same check (1.6 eV off, no better than no change), and oxynitrides, the interface's own dipole and the other properties are unchecked.", "properties": {"barrier for holes": {"bar": "missed, with an error in a change of 0.63 eV, where 0.5 was allowed and predicting no change gives 1.03", "least_change_taken_as_resolved": "0.65 eV"}}, "failed": {"barrier for electrons": "an error in a change of 1.63 eV, against a bar of 0.50 and 1.60 for predicting no change"}}, "known_limit": "Against 12 measured cases on GaN and SiC, ten of this method's conduction edges were within about 0.8 eV, as often high as low. MgO's was about 3 eV too low, and that of an oxide of Al and Ti 1.5 eV too high. So a change in the barrier for electrons between insulators was no better than predicting none.", "caveats": ["By our own rule, a cell is partly crystallised if its cations' strongest Bragg peak is over half a perfect crystal's. Glassy ones have 0.15 to 0.4 of it, and some lie between.", "The hybrid's gaps of these glasses can miss those of real films by about 2 eV either way. Silica's is 9.9 eV against a measured 8.9 (Afanas'ev and Stesmans, 2000), and MgO's barriers on GaN are 2.3 eV for holes and 0.1 for electrons, against a measured 1.2 and 2.8 (Supardan and colleagues, 2019)."], "quench_ps": 14.1, "partly_crystallised": true, "density_g_cm3": 9.342, "optical_permittivity_zz": 3.694, "gap_ev": {"r2scan": 3.949, "hse06": 5.155, "dielectric_dependent_pbe0": 6.088, "dielectric_dependent_pbe0_with_vibrations": 5.948}, "cations": {"Hf": {"anions_around": 6.0, "median_bond_angstrom": 2.093}, "Lu": {"anions_around": 6.25, "median_bond_angstrom": 2.236}}, "largest_force_left_ev_angstrom": 0.032, "structure_from_learned_potential": {"lattice_angstrom": [[11.203, 0.0, 0.0], [0.0, 11.203, 0.0], [0.0, 0.0, 11.203]], "sites_fractional": [["O", 0.2641, 0.5722, 0.7486], ["Lu", 0.3395, 0.2149, 0.6613], ["Lu", 0.5542, 0.9735, 0.744], ["O", 0.1371, 0.6258, 0.1944], ["Lu", 0.4333, 0.5204, 0.8378], ["O", 0.4964, 0.9011, 0.1436], ["O", 0.1699, 0.1525, 0.3146], ["Lu", 0.6041, 0.3985, 0.6071], ["O", 0.9055, 0.2712, 0.256], ["O", 0.4093, 0.6901, 0.209], ["Lu", 0.8579, 0.108, 0.9586], ["O", 0.9063, 0.9933, 0.3773], ["O", 0.8369, 0.7228, 0.943], ["O", 0.5339, 0.136, 0.8772], ["Lu", 0.7674, 0.8113, 0.1051], ["Lu", 0.913, 0.585, 0.6017], ["O", 0.4427, 0.0622, 0.6128], ["O", 0.202, 0.3316, 0.0267], ["Lu", 0.358, 0.9064, 0.5308], ["O", 0.0603, 0.2559, 0.7821], ["O", 0.4946, 0.3695, 0.0242], ["Lu", 0.0908, 0.935, 0.0645], ["O", 0.1406, 0.3801, 0.2601], ["Lu", 0.8721, 0.8514, 0.7804], ["O", 0.2398, 0.3802, 0.5423], ["O", 0.8028, 0.229, 0.8166], ["O", 0.7422, 0.9938, 0.8101], ["O", 0.9562, 0.2951, 0.0214], ["O", 0.9343, 0.195, 0.5299], ["O", 0.2478, 0.8754, 0.1704], ["Lu", 0.1296, 0.6787, 0.818], ["Lu", 0.2532, 0.4824, 0.1338], ["Lu", 0.5417, 0.2791, 0.2038], ["O", 0.9617, 0.9803, 0.6471], ["O", 0.7085, 0.8991, 0.2807], ["O", 0.9523, 0.8179, 0.1382], ["O", 0.8042, 0.485, 0.716], ["Lu", 0.6331, 0.2971, 0.9093], ["O", 0.7774, 0.451, 0.9665], ["Lu", 0.8122, 0.303, 0.4298], ["Lu", 0.7965, 0.8594, 0.4486], ["O", 0.737, 0.9915, 0.0603], ["O", 0.7331, 0.729, 0.6928], ["O", 0.3457, 0.3416, 0.8109], ["O", 0.1806, 0.8032, 0.9472], ["Lu", 0.5251, 0.5509, 0.114], ["Hf", 0.0839, 0.2275, 0.1532], ["O", 0.1643, 0.619, 0.4446], ["Lu", 0.5571, 0.1266, 0.4666], ["Lu", 0.2406, 0.7464, 0.32], ["Lu", 0.341, 0.2045, 0.9615], ["O", 0.7132, 0.2242, 0.0764], ["Lu", 0.3619, 0.785, 0.0318], ["Lu", 0.3279, 0.0407, 0.2358], ["O", 0.6498, 0.6841, 0.1883], ["Lu", 0.7177, 0.5987, 0.8481], ["O", 0.1977, 0.9064, 0.4281], ["O", 0.0642, 0.542, 0.9342], ["Lu", 0.988, 0.6445, 0.0734], ["Lu", 0.8076, 0.0726, 0.2397], ["O", 0.9943, 0.7256, 0.7044], ["O", 0.4797, 0.5508, 0.6329], ["O", 0.5577, 0.6333, 0.9428], ["O", 0.4254, 0.1818, 0.3281], ["Lu", 0.3001, 0.5617, 0.5619], ["Lu", 0.1717, 0.4071, 0.8451], ["O", 0.4597, 0.9503, 0.3781], ["O", 0.278, 0.1018, 0.8164], ["Hf", 0.5335, 0.8027, 0.2952], ["O", 0.678, 0.1881, 0.3247], ["Lu", 0.1024, 0.0714, 0.7624], ["Lu", 0.9102, 0.3844, 0.8372], ["Lu", 0.8072, 0.1051, 0.6528], ["Hf", 0.8199, 0.3709, 0.1264], ["Lu", 0.0648, 0.3193, 0.589], ["Lu", 0.2961, 0.3079, 0.3725], ["O", 0.3384, 0.5847, 0.9987], ["O", 0.6668, 0.4352, 0.211], ["O", 0.2048, 0.1051, 0.0822], ["O", 0.3963, 0.4196, 0.2456], ["Lu", 0.7431, 0.5865, 0.3299], ["O", 0.8873, 0.6767, 0.4236], ["O", 0.3945, 0.7278, 0.4525], ["Lu", 0.0665, 0.0463, 0.4577], ["O", 0.6439, 0.7286, 0.4231], ["O", 0.5945, 0.4332, 0.7935], ["O", 0.4513, 0.1301, 0.1045], ["O", 0.9565, 0.4324, 0.4767], ["Hf", 0.5612, 0.0165, 0.0193], ["O", 0.9687, 0.0822, 0.1253], ["O", 0.485, 0.8997, 0.9141], ["O", 0.0435, 0.4703, 0.7066], ["O", 0.6928, 0.2323, 0.5693], ["Lu", 0.5688, 0.7075, 0.5921], ["O", 0.9908, 0.9837, 0.8964], ["O", 0.4615, 0.2947, 0.5324], ["Lu", 0.038, 0.5303, 0.3384], ["O", 0.1761, 0.1418, 0.5899], ["O", 0.4578, 0.8269, 0.6729], ["O", 0.7098, 0.4676, 0.4687], ["O", 0.8929, 0.5325, 0.1972], ["O", 0.6846, 0.9792, 0.5623]]}, "structure_after_r2scan": {"lattice_angstrom": [[10.963, -0.207, -0.087], [-0.207, 11.287, -0.491], [-0.087, -0.491, 11.524]], "sites_fractional": [["O", 0.2553, 0.6247, 0.7432], ["Lu", 0.3656, 0.2226, 0.6953], ["Lu", 0.5899, 0.9773, 0.7228], ["O", 0.1804, 0.5984, 0.2175], ["Lu", 0.3806, 0.5075, 0.8207], ["O", 0.5019, 0.8503, 0.0908], ["O", 0.1752, 0.1418, 0.318], ["Lu", 0.5971, 0.4223, 0.6251], ["O", 0.9228, 0.2687, 0.2555], ["O", 0.4373, 0.6395, 0.1834], ["Lu", 0.8766, 0.1235, 0.9493], ["O", 0.9098, 0.0135, 0.3667], ["O", 0.8065, 0.7533, 0.9061], ["O", 0.5327, 0.1081, 0.8906], ["Lu", 0.7917, 0.8054, 0.0864], ["Lu", 0.8646, 0.6124, 0.5964], ["O", 0.4605, 0.0716, 0.615], ["O", 0.2222, 0.2983, 0.0573], ["Lu", 0.3803, 0.9152, 0.5189], ["O", 0.02, 0.2314, 0.7918], ["O", 0.485, 0.3463, 0.0536], ["Lu", 0.0964, 0.9203, 0.0518], ["O", 0.17, 0.3649, 0.2669], ["Lu", 0.8803, 0.8703, 0.7663], ["O", 0.1973, 0.4242, 0.5046], ["O", 0.7806, 0.265, 0.8174], ["O", 0.777, 0.031, 0.7958], ["O", 0.9785, 0.2928, 0.0325], ["O", 0.9603, 0.2266, 0.5301], ["O", 0.2494, 0.8456, 0.1693], ["Lu", 0.0866, 0.6404, 0.8117], ["Lu", 0.3061, 0.456, 0.1623], ["Lu", 0.553, 0.2632, 0.2213], ["O", 0.9706, 0.9991, 0.6281], ["O", 0.7083, 0.9069, 0.2523], ["O", 0.9709, 0.8003, 0.1322], ["O", 0.7311, 0.5345, 0.7392], ["Lu", 0.6201, 0.2827, 0.9173], ["O", 0.7399, 0.4459, 0.9954], ["Lu", 0.8326, 0.3047, 0.4258], ["Lu", 0.7908, 0.887, 0.4386], ["O", 0.7546, 0.9852, 0.0434], ["O", 0.7234, 0.7713, 0.6639], ["O", 0.2412, 0.3682, 0.7678], ["O", 0.1525, 0.7478, 0.9674], ["Lu", 0.5848, 0.528, 0.0872], ["Hf", 0.0988, 0.2121, 0.1709], ["O", 0.1441, 0.6527, 0.4533], ["Lu", 0.5733, 0.1521, 0.4821], ["Lu", 0.2441, 0.7515, 0.3348], ["Lu", 0.3542, 0.1732, 0.9962], ["O", 0.7317, 0.2171, 0.0734], ["Lu", 0.3437, 0.7191, 0.0406], ["Lu", 0.3278, 0.0215, 0.2445], ["O", 0.6921, 0.6718, 0.1716], ["Lu", 0.6418, 0.696, 0.8208], ["O", 0.2084, 0.9231, 0.4313], ["O", 0.0082, 0.5192, 0.9395], ["Lu", 0.0477, 0.6338, 0.0944], ["Lu", 0.8136, 0.077, 0.2248], ["O", 0.988, 0.7331, 0.7007], ["O", 0.4723, 0.5671, 0.6581], ["O", 0.511, 0.6148, 0.9387], ["O", 0.4361, 0.1573, 0.3458], ["Lu", 0.281, 0.5947, 0.5649], ["Lu", 0.1257, 0.3669, 0.9206], ["O", 0.4452, 0.9037, 0.3433], ["O", 0.2822, 0.1225, 0.8312], ["Hf", 0.5551, 0.7925, 0.2504], ["O", 0.6901, 0.1876, 0.3318], ["Lu", 0.1102, 0.0742, 0.7543], ["Lu", 0.8517, 0.4419, 0.8346], ["Lu", 0.8326, 0.1473, 0.6584], ["Hf", 0.8394, 0.3717, 0.132], ["Lu", 0.0933, 0.3383, 0.6322], ["Lu", 0.308, 0.294, 0.3995], ["O", 0.2703, 0.5267, 0.9854], ["O", 0.6908, 0.4225, 0.2309], ["O", 0.2196, 0.0772, 0.0936], ["O", 0.4211, 0.3867, 0.2877], ["Lu", 0.7658, 0.5916, 0.3396], ["O", 0.8725, 0.7213, 0.4466], ["O", 0.3837, 0.7111, 0.4592], ["Lu", 0.0731, 0.0586, 0.4634], ["O", 0.6395, 0.7454, 0.3934], ["O", 0.5041, 0.3533, 0.7872], ["O", 0.4719, 0.0943, 0.1197], ["O", 0.9029, 0.4802, 0.4441], ["Hf", 0.5776, 0.986, 0.0074], ["O", 0.9766, 0.0726, 0.1148], ["O", 0.5719, 0.8699, 0.8705], ["O", 0.9853, 0.4841, 0.7016], ["O", 0.7116, 0.2728, 0.5697], ["Lu", 0.5629, 0.693, 0.5489], ["O", 0.0138, 0.9802, 0.8868], ["O", 0.4499, 0.3029, 0.5444], ["Lu", 0.0697, 0.5044, 0.3545], ["O", 0.1949, 0.1637, 0.5995], ["O", 0.479, 0.8364, 0.6456], ["O", 0.6767, 0.5376, 0.5], ["O", 0.9272, 0.5276, 0.2046], ["O", 0.6978, 0.0202, 0.5575]]}, "run_times": ["r²SCAN and HSE06 on the channel's crystal in our DFT code (4 atoms): 11 s on 16 vCPUs (Intel Xeon).", "melt, quench and vibrations of the glass with PET-MAD, 6 runs (102 atoms): 1,011 to 1,503 s each on 4 vCPUs (Intel Xeon).", "r²SCAN relaxation of the glass in our DFT code, 6 runs (102 atoms): 425 to 1,458 s each on 16 vCPUs (Intel Xeon).", "levels of the glass in our DFT code, once with HSE06 and twice with dielectric-dependent PBE0, 6 runs (102 atoms): 861 to 1,681 s each on 16 vCPUs (Intel Xeon).", "melt and quench of the insulator on the channel with PET-MAD, 10 runs (279 atoms): 492 to 1,626 s each on 16 vCPUs (AMD EPYC, Intel Xeon).", "r²SCAN relaxation of the stack in our DFT code, 10 runs (369 atoms): 461 to 1,441 s each on 16 vCPUs (AMD EPYC, Intel Xeon)."]}